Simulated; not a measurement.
{"formula": "Sr2NiPtIn4", "space_group": "Amm2", "property": "optical response and colour of a metal", "method": {"name": "r²SCAN", "program": "dft", "known_error": "In our tests on 21 metals, its reflectance near 633 nm missed the measured one by 4 percentage points in the median, but by 19 to 28 in copper, TiN and AuAl₂, and in an earlier test by 38 in VN."}, "notes": ["The spectrum is that of independent particles, without local fields or spin–orbit coupling. The free electrons' damping isn't calculated, but taken as 0.1 eV. The transitions between bands are smeared by 0.1 eV, and their lifetimes, which would smooth peaks and dips, are left out.", "A reflectance is a flat surface's at normal incidence, and the colour is that of its mirror reflection in daylight. They and ε are means over polarisations. The film is free-standing and has that mean ε, and the sunlight is AM1.5G. The sphere is far smaller than the wavelength, and a value for a range is a mean over photon energy.", "The lowest plasmon is taken as the first energy at which ε₁ rises through zero with an ε₂ under 2, or under 5 if that zero is sharp. The strongest peak of energy loss can lie far higher. Over 8 eV ε₁ often grazes zero, so the plasmon can be many eV wide, and another zero could have counted. Its energy hasn't been tested against measurement."], "values": {"unscreened_plasma_energy_of_free_electrons_eV": 3.89, "least_unscreened_plasma_energy_over_polarisations_eV": 3.28, "polarisation_of_plasmon_and_onset": "along a", "lowest_plasmon_eV": 11.31, "interband_onset_eV": null, "reflectance_percent": {"450 nm": 53, "550 nm": 51, "633 nm": 50, "650 nm": 50}, "permittivity_at_633_nm": {"ε1": -0.59, "ε2": 15}, "interband_ε2": {"0.5 eV": 58, "0.75 eV": 37, "1 eV": 27, "1.25 eV": 26, "1.5 eV": 18, "2 eV": 15, "3 eV": 12, "5 eV": 4.5}, "plasmonic_quality_−ε1/ε2_at_633_nm": 0.04, "colour_CIELAB": {"L*": 77, "a*": 0, "b*": -2, "C*": 2}, "sunlight_absorbed_by_an_opaque_piece_percent": 41, "daylight_through_a_10_nm_film_percent": 28, "width_of_hyperbolic_range_eV": 0.0, "absorption_of_a_small_sphere_in_water_um2_per_um3": {"400 to 700 nm": 18, "700 to 1350 nm": 6.5}, "mean_interband_ε2_from_800_to_2500_nm": 31}, "structure": {"cell": {"a": 7.843, "b": 4.43, "c": 11.09}, "sites": [["Sr", "2a", 0, 0, 0], ["Sr", "2b", 0.5, 0, 0.1117], ["Ni", "2a", 0, 0, 0.2754], ["Pt", "2b", 0.5, 0, 0.8327], ["In", "4c", 0.1879, 0, 0.7116], ["In", "4c", 0.2961, 0, 0.3944]], "relaxed_in": "r²SCAN", "starting_structure": "a calculated one from the Open Quantum Materials Database"}, "ground_state": {"method": "r²SCAN", "program": "dft", "energy_above_hull_meV_per_atom": 30, "magnetic_order": "none"}, "notes_on_the_results": {"notes": ["The free electrons' plasma energy is 3.89 eV (4.2 along a, 4.1 along b and 3.3 along c). The plasmon is given for light polarised along a, where the crystal conducts best. That polarisation's ε₁ first rises through zero at 2.01 eV, but with an ε₂ of 12 that is too damped to count as a plasmon. The lowest zero that is sharp, or has little loss, is the plasmon at 11.31 eV.", "For light polarised along a, the ε₂ of the transitions between bands is already over 1 at 0.3 eV, the lowest energy that is looked at, so no onset is given. A clear window, in which it stays under 1 just above the plasmon, is looked for only where the plasmon lies under 5 eV.", "At 633 nm, by axis, ε is −0.76 + 12i along a, 0.82 + 14i along b and −1.8 + 20i along c. Depending on the polarisation, it reflects 46% along a, 47% along b and 56% along c, a contrast of 9 points by the unrounded values.", "The absorption of a small sphere of it in water has no strong, clear peak between 0.5 and 5 eV, but rises to 106 μm² per μm³ by 5 eV. The sphere's plasmon needs ε₁ near −3.5 and a small ε₂.", "From 1.92 eV to 2.66 eV, ε₁ is negative for one polarisation and positive for another, and that is the widest of several such stretches. But to count as hyperbolic it has to be larger in size than ε₂ in both, and no such range is 0.05 eV wide. Within that stretch it comes nearest at 2.40 eV, where ε is 1.3 + 15i along a, −0.74 + 16i along b and −4.0 + 15i along c."]}, "run_times": {"this_property": ["r²SCAN single point with independent-particle optics (8 atoms, 320 k-points, 80-point k-mesh for the optics, 129 bands, k·p interpolation between the k-points): 2.1 min on 4 vCPUs (AMD EPYC)."]}}